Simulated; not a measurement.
{"formula": "Sr3Al2As4", "space_group": "C2/c", "property": "Seebeck coefficient against doping and temperature", "of": {"carriers": "electrons"}, "method": {"name": "Boltzmann equation at a constant relaxation time, on HSE06's bands with spin–orbit coupling, as our own script fitted them to its levels and r²SCAN's", "program": "The DFT code and BoltzTraP2 26.3.1", "known_error": "In our only tests with gaps over 1 eV in r²SCAN, on three oxides and TiCoSb, whose gaps reach 2.2 eV, it fell short of all 14 measured coefficients, typically by a third."}, "notes": ["BoltzTraP2 interpolated the bands from 205 k-points that symmetry leaves distinct, and misses further points near the edges by about 2 meV.", "Each mass is that of one parabolic band with as many electrons and the same conductivity or Seebeck coefficient.", "The values without an axis are for grains of all orientations side by side. In so low a symmetry the axes are the conductivity's principal ones, which are found anew at each doping and temperature.", "While one sign of carrier conducts, the coefficient depends on how the relaxation time changes with energy, and not on its length. The second set of values has scattering in proportion to the density of states, which in doped crystals missed measurements by more, nearly always falling short, and sometimes had the wrong sign.", "Doping only moves the Fermi level in the static crystal's bands, which is crude at 10²¹ per cm³. Phonon drag and polarons are left out, and whether the crystal can be so doped or so heated isn't calculated.", "The remaining notes are on the crystal's structure and ground state.", "The gap in r²SCAN+rVV10 is typically 20 to 30% too narrow, by our tests."], "caution": "Some of these results are doubtful; see the notes after them.", "values": {"net_doping_per_cm3": [1e+18, 1e+19, 1e+20, 1e+21], "seebeck_coefficient_microvolt_per_K": {"300 K": [-497, -303, -141, -64], "600 K": [-625, -428, -244, -102], "900 K": [-694, -496, -303, -131]}, "seebeck_coefficient_with_scattering_by_density_of_states_microvolt_per_K": {"300 K": [-421, -228, -75, -9], "600 K": [-525, -329, -146, -25], "900 K": [-594, -396, -206, -54]}, "seebeck_coefficient_by_axis_microvolt_per_K": {"best conducting": {"300 K": [-504, -310, -143, -52], "600 K": [-620, -422, -235, -88], "900 K": [-682, -485, -291, -118]}, "second": {"300 K": [-481, -287, -126, -75], "600 K": [-610, -413, -232, -111], "900 K": [-687, -490, -299, -138]}, "third": {"300 K": [-523, -329, -166, -67], "600 K": [-664, -467, -280, -110], "900 K": [-724, -526, -330, -140]}}, "conductivity_over_relaxation_time_1e18_per_ohm_m_s": {"300 K": [0.04, 0.4, 3.8, 31], "600 K": [0.035, 0.35, 3.4, 27], "900 K": [0.03, 0.29, 2.9, 23]}, "conductivity_over_relaxation_time_by_axis_1e18_per_ohm_m_s": {"best conducting": {"300 K": [0.051, 0.52, 5.2, 38], "600 K": [0.046, 0.46, 4.5, 32], "900 K": [0.037, 0.37, 3.6, 27]}, "second": {"300 K": [0.05, 0.5, 4.3, 33], "600 K": [0.039, 0.39, 3.6, 29], "900 K": [0.031, 0.31, 3.0, 25]}, "third": {"300 K": [0.018, 0.18, 2.0, 23], "600 K": [0.021, 0.21, 2.2, 21], "900 K": [0.021, 0.21, 2.1, 18]}}, "undoped_seebeck_coefficient_microvolt_per_K": {"900 K": 271}, "undoped_seebeck_coefficient_with_scattering_by_density_of_states_microvolt_per_K": {"900 K": 789}, "undoped_seebeck_coefficient_by_axis_microvolt_per_K": {"best conducting": {"900 K": 590}, "second": {"900 K": -169}, "third": {"900 K": -68}}, "undoped_conductivity_over_relaxation_time_1e18_per_ohm_m_s": {"900 K": 0.00011}, "undoped_conductivity_over_relaxation_time_by_axis_1e18_per_ohm_m_s": {"best conducting": {"900 K": 0.00019}, "second": {"900 K": 9.2e-05}, "third": {"900 K": 5.7e-05}}, "undoped_carriers_of_each_sign_per_cm3": {"900 K": 1400000000000000.0}, "fermi_level_above_the_conduction_band_bottom_eV": {"300 K": [-0.08, -0.02, 0.07, 0.23], "600 K": [-0.23, -0.11, 0.02, 0.21], "900 K": [-0.41, -0.24, -0.05, 0.18]}, "conductivity_mass_in_electron_masses": {"300 K": [0.71, 0.71, 0.73, 0.9], "600 K": [0.79, 0.8, 0.82, 1.0], "900 K": [0.95, 0.96, 0.98, 1.2]}, "seebeck_mass_in_electron_masses": {"300 K": [1.0, 1.0, 1.2, 2.2], "600 K": [1.4, 1.4, 1.5, 1.8], "900 K": [1.6, 1.6, 1.6, 1.7]}, "highest_power_factor_over_relaxation_time_1e10_W_per_m_K2_s": {"300 K": 14, "600 K": 31, "900 K": 43}, "doping_at_that_power_factor_per_cm3": {"300 K": 8e+20, "600 K": 6e+20, "900 K": 6e+20}, "seebeck_coefficient_at_that_power_factor_microvolt_per_K": {"300 K": -74, "600 K": -131, "900 K": -164}, "with_a_coefficient_of_at_least_100_microvolt_per_K": {"highest_power_factor_over_relaxation_time_1e10_W_per_m_K2_s": {"300 K": 9.0}, "doping_at_that_power_factor_per_cm3": {"300 K": 2e+20}, "seebeck_coefficient_at_that_power_factor_microvolt_per_K": {"300 K": -101}}, "gap_of_these_bands_eV": 1.74}, "structure": {"cell": {"a": 13.5, "b": 10.442, "c": 6.806, "beta": 90.48}, "sites": [["Sr", "4e", 0, 0.0982, 0.25], ["Sr", "8f", 0.1221, 0.3704, 0.5381], ["Al", "8f", 0.205, 0.1234, 0.9189], ["As", "8f", 0.116, 0.3245, 0.0245], ["As", "8f", 0.159, 0.0822, 0.5741]], "relaxed_in": "r²SCAN+rVV10", "starting_structure": "a calculated one from the Materials Project"}, "ground_state": {"method": "r²SCAN+rVV10", "program": "dft", "energy_above_hull_meV_per_atom": 0, "magnetic_order": "none"}, "notes_on_the_results": {"notes": ["The bands are r²SCAN's, corrected by a fit to HSE06's own levels at 35 k-points. Near the edges the fit misses a point that is left out of it by about 6 meV, on average.", "The bands have a gap of 1.74 eV, against a gap of 1.49 eV in r²SCAN with spin–orbit coupling.", "Within 0.3 eV of their bottom, the conduction bands have minima at Γ (one valley), at Γ (one valley, 0.05 eV higher), at a point near k = (0.08, 0.46, −0.3) (4 valleys, 0.18 eV higher) and at a point near k = (0.37, 0, −0.02) (2 valleys, 0.26 eV higher). Here k is in the reciprocal axes of the conventional cell. Valleys with a barrier of under 15 meV between them count as one.", "The undoped values hang on the gap, and the coefficient above all on the assumption that electrons and holes have the same relaxation time. At 900 K they hold only for a perfect crystal, since a real one's defects can outnumber so few carriers. At 900 K the coefficient can be tens of μV/K off, since the sums count no state over 18 kT from the Fermi level. At 300 and 600 K the gap is too wide for the sums to give them.", "The highest power factor is sought among the dopings of 10¹⁷ to 10²¹ per cm³ that give the coefficient the carriers' own sign, and leave the Fermi level within 0.5 eV of the gap. At 300 K its coefficient is under 100 μV/K in size, so the carriers' own conduction of heat would leave a poor thermoelectric."]}, "run_times": {"this_property": ["r²SCAN single point (18 atoms, 24 k-points): 7 s on 4 vCPUs (AMD EPYC).", "r²SCAN single point (18 atoms, 90 k-points): 14 s on 16 vCPUs (AMD EPYC).", "r²SCAN single point with band energies (18 atoms, 24 k-points, bands at 64 k-points): 16 s on 16 vCPUs (AMD EPYC).", "r²SCAN single point with band energies (18 atoms, 24 k-points, bands at 5 k-points): 12 s on 4 vCPUs (AMD EPYC).", "r²SCAN+SOC single point with band energies, 7 runs (18 atoms, 24 k-points): from 13 s (bands at 8 k-points) to 2.6 min (bands at 58 k-points) on 16 vCPUs, summing to 6.3 min.", "Gaussian-process model of a hybrid's correction to the bands, 3 runs: 2 s each on 4 vCPUs, summing to 6 s.", "HSE06+SOC single point with band energies, 3 runs (18 atoms, 8 k-points, light settings): from 1.7 min to 3.1 min (both of those: bands at 9 k-points) on 32 vCPUs (AMD EPYC), summing to 6.9 min.", "BoltzTraP2, band interpolation and Boltzmann transport (18 atoms, 13 bands, 205 irreducible k-points): 3 s on 4 vCPUs (AMD EPYC).", "BoltzTraP2, band interpolation and search for valleys (18 atoms, 13 bands, 205 irreducible k-points): 2 s on 4 vCPUs (AMD EPYC).", "Together these used 5.5 vCPU-hours."]}}